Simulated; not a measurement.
{"formula": "Ag2BeGeSe4", "space_group": "I-4", "property": "point defect", "of": {"defect": "Ag vacancy", "site": ["Ag", "2a", 0, 0, 0]}, "method": {"name": "DD-RSH-CAM supercell at one k-point, with the atoms held where r²SCAN left them after a search in PBEsol, and corrected for its size", "program": "VASP 6.6.1, with our DFT code for the band gap and the permittivities, and pydefect 0.10.1 for the correction", "known_error": "This sort of defect wasn't checked systematically, but donors' levels deeper than 0.1 eV were 0.4 eV from measured ones on average, and anion vacancies' 0.2 eV."}, "notes": ["A shallow level's depth isn't the hybrid's own, since the model takes its mass and permittivity from the study in r²SCAN.", "The remaining notes are on the crystal's structure and ground state.", "r²SCAN puts Cu's and Ag's filled d levels too high, so such a compound's gap is typically 0.6 to 1.1 eV too narrow, and can close."], "caution": "Some of these results are doubtful; see the notes after them.", "structure": {"cell": {"a": 5.937, "c": 10.444}, "sites": [["Ag", "2a", 0, 0, 0], ["Ag", "2c", 0, 0.5, 0.25], ["Be", "2b", 0, 0, 0.5], ["Ge", "2d", 0, 0.5, 0.75], ["Se", "8g", 0.2022, 0.2414, 0.6183]], "relaxed_in": "r²SCAN", "starting_structure": "a calculated one from the Alexandria database"}, "values": {"host_band_gap_eV": 2.07, "stable_charges": [0, -1], "transition_levels": [{"charges": "0/-1", "above_valence_band_eV": 0.06, "below_conduction_band_eV": 2.01, "kind": "shallow acceptor"}]}, "ground_state": {"method": "r²SCAN", "program": "our DFT code", "energy_above_hull_meV_per_atom": 8, "magnetic_order": "none"}, "notes_on_the_results": {"notes": ["Charges from +1 to −1 were calculated, in a supercell of 48 atoms whose images lie 10.7 Å apart. There, at one mean-value k-point, away from Γ, VASP relaxed seven defect structures with PBEsol, and then, with r²SCAN, the best at each charge that the defect held. A relaxation stops, often at its first step in the second functional, once it is predicted to gain under 4 meV more in the first or 8 meV in the second, and that gain is counted. One that runs out of steps may have up to 50 meV left. The size correction (after Kumagai and Oba) uses a static permittivity of 10.4 to 10.8 by axis. Of two sites it is on the one that is lowest at a charge of −1, by 0.04 eV in PBEsol. Its other charges were started only there, and on another site its levels may differ.", "VASP then ran DD-RSH-CAM on two of the defect's structures and on the perfect cell, with the atoms held. Those are the states that were stable in r²SCAN or might become so, and the hybrid hasn't tested any other charge. The valence-band top is the perfect cell's highest level, moved by r²SCAN's step from its k-point to the true top, and the gap of 2.1 eV is DD-RSH-CAM's by our DFT code. DD-RSH-CAM's share of exact exchange falls from 100% at short range to 12% at long range, which is the inverse of the crystal's electronic permittivity, and is half way between at 0.4 Å.", "As the Fermi level rises through the gap, the defect's charge goes from 0 to −1. (0/−1) is shallow: no deeper state of its hole was found, and a hydrogen-like model with a calculated band mass of 0.48 free-electron masses binds it by roughly 0.058 eV. No positive state was found to be stable in the gap.", "Counting from the valence-band top, the study from r²SCAN's energies, in HSE06's gap of 1.7 eV, has (0/−1) shallow, about 0.058 eV from the valence-band top by a hydrogen-like model.", "At a charge of −1, its 4 nearest Se (at first 2.65 Å away) move about 0.15 Å inwards.", "In DD-RSH-CAM some of the charge is in a band at a charge of 0, so that state is left out.", "These further numbers aren't settled. A state at a charge of 0 isn't counted, since some of the charge is in a band. If it is counted, then by DD-RSH-CAM's own states, at 0 and −1, (0/−1) lies 0.19 eV above the valence-band top. The energy of so spread a hole depends on the cell. At its one k-point, the perfect crystal's highest filled level lies 0.16 eV below the valence-band top, and the hole gains up to 0.22 eV by exchange with itself."]}, "run_times": {"this_property": ["Our DFT code, r²SCAN DFPT permittivity and Born charges with their ground state (8 atoms, 128 k-points, 432-point k-mesh for the density and further k-points of its own for the field's response): 50 s on 16 vCPUs (AMD EPYC).", "Our DFT code, RPA@r²SCAN dielectric matrix at one q-point with its ground state (8 atoms, 4 k-points, 768 empty bands, 150 eV screening cutoff): 17 s on 16 vCPUs (AMD EPYC).", "Our DFT code, DD-RSH-CAM single point (8 atoms, 75 k-points): 58 s on 16 vCPUs (AMD EPYC).", "Our DFT code, DD-RSH-CAM's screened stand-in single point with band energies (8 atoms, 75 k-points, bands at 3 k-points): 95 s on 16 vCPUs (AMD EPYC).", "Our DFT code, r²SCAN single point (8 atoms, 4×4×4 k-mesh): 5 s on 4 vCPUs (AMD EPYC 9R45).", "Our DFT code, HSE06 single point with band energies (8 atoms, 75 k-points, bands at 3 k-points): 54 s on 16 vCPUs (AMD EPYC).", "Our DFT code, r²SCAN single point with band energies (8 atoms, 5×5×5 k-mesh, bands at 4 k-points): 14 s on 4 vCPUs (AMD EPYC).", "Our DFT code, r²SCAN DFPT Γ-point phonons, permittivity and Born charges with their ground state (8 atoms, 128 k-points, 432-point k-mesh for the density and further k-points of its own for the field's response): 1.7 min on 16 vCPUs (Intel Xeon).", "pydefect, finite-size charge corrections, 7 runs: 2 s each on 4 vCPUs (AMD EPYC), summing to 14 s.", "Its runs, timed or not, include those on the perfect crystal, and the semilocal search for the defect's structures."]}}